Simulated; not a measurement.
{"formula": "KFeHfS3", "space_group": "P2_1/m", "property": "relaxed structure and formation energy", "method": {"name": "r²SCAN", "program": "dft", "known_error": "On compounds other than oxides and halides in our tests, it missed measured formation enthalpies by 0.06 eV per atom and volumes by 1.6% on average. Its competing phases and elements may have used any of our builds. Put on one zero, their energies agreed within 0.13 meV per atom in nine of ten, but about one magnetic run in fifty ended in another state."}, "notes": ["A learned potential took the relaxation's first steps, and DFT finished it. No distortion of lower symmetry was looked for, except any that an order of spins or orbitals brings, so the crystal may be unstable against one.", "The values with spin–orbit coupling rest on a further run, with no atom moved and the spins started along c. All the others leave it out.", "The hull is built from a list of measured and predicted phases of these elements, in the same method. Most of those were relaxed by a learned potential and then loosely by DFT, which in a few left the potential's cell as it was.", "In our tests the cohesive energies of 22 transition metals missed by 0.4 eV per atom on average, and a compound carries its elements' errors in proportion.", "A label such as S1 counts that element's sites, in the structure's order.", "Our list of phases has no other structure of this formula, so none was compared.", "r²SCAN's large moments can open a gap in a chalcogenide or pnictide of Fe, Co or Ni that is really a metal, as FeSe is, though a real gap may also be over twice as wide.", "r²SCAN can choose the wrong magnetic order, or give one to a crystal that really has none.", "r²SCAN puts the magnetic metals Cr, Fe and Co too low in energy beside many of their compounds, so this crystal's energy above the hull may be too high."], "values": {"formation_energy_eV_per_atom": -1.42, "energy_above_hull_meV_per_atom": 23, "cohesive_energy_eV_per_atom": 4.88, "band_gap_eV": 0.39, "gap_is_direct": false, "least_direct_gap_eV": 0.44, "density_g_per_cm3": 4.6, "volume_Å3_per_atom": 22.22, "magnetic_order": "antiferromagnetic", "kind_of_order_is_decided_in_this_method": true, "net_moment_μB_per_formula_unit": 0.0, "formation_energy_with_spin_orbit_eV_per_atom": -1.418, "band_gap_with_spin_orbit_eV": 0.37, "dimensions_of_bonding": 3, "is_polar": false, "nearest_neighbours_Å": {"Fe–S": 2.31, "Hf–S": 2.54, "K–S": 3.17}, "neighbours": {"K": "7 S at 3.17 to 3.28 Å", "Fe": "4 S (1 at 2.31, 2 at 2.32 and 1 at 2.38 Å), 2 Fe at 2.74 Å and 2 Hf at 2.89 Å [FeS₄ tetrahedron, angles 103 to 115°]", "Hf": "6 S (2 at 2.54, 3 at 2.60 and 1 at 2.63 Å) and 2 Fe at 2.89 Å [HfS₆ octahedron, angles 84 to 98°]", "S1": "1 Fe at 2.31 Å, 2 Hf at 2.54 Å and 3 K (1 at 3.24 and 2 at 3.25 Å)", "S2": "3 Hf (2 at 2.60 and 1 at 2.63 Å) and 2 K at 3.17 Å", "S3": "3 Fe (2 at 2.32 and 1 at 2.38 Å), 1 Hf at 2.60 Å and 2 K at 3.28 Å"}, "shortest_distances_of_other_pairs_Å": {"K–K": 3.71, "Hf–Hf": 3.71, "K–Fe": 3.89}, "lowest_mixture_of_other_formulas": [{"formula": "K2Hf3S7", "space_group": "P-1", "share_of_atoms": 0.667, "formation_energy_eV_per_atom": -1.81, "structure_is_from": "our own calculations"}, {"formula": "K2Fe3S4", "space_group": "P2/c", "share_of_atoms": 0.25, "formation_energy_eV_per_atom": -0.947, "structure_is_by_analogy": true}, {"formula": "Fe", "share_of_atoms": 0.083}], "energy_above_that_mixture_meV_per_atom": 23}, "structure": {"cell": {"a": 8.456, "b": 3.714, "c": 9.185, "beta": 112.38}, "sites": [["K", "2e", 0.2238, 0.25, 0.246], ["Fe", "2e", 0.0928, 0.25, 0.6089], ["Hf", "2e", 0.6899, 0.25, 0.1596], ["S", "2e", 0.1176, 0.25, 0.8678], ["S", "2e", 0.5299, 0.25, 0.8522], ["S", "2e", 0.792, 0.25, 0.4653]], "relaxed_in": "r²SCAN", "before_relaxation": {"source": "a calculated one from the Alexandria database", "space_group": "P2_1/m", "cell": {"a": 8.593, "b": 3.67, "c": 9.181, "beta": 112.17}, "sites": [["K", "2e", 0.2199, 0.25, 0.2492], ["Fe", "2e", 0.0697, 0.25, 0.5972], ["Hf", "2e", 0.6821, 0.25, 0.1629], ["S", "2e", 0.1227, 0.25, 0.8623], ["S", "2e", 0.5363, 0.25, 0.8539], ["S", "2e", 0.7814, 0.25, 0.4592]]}}, "notes_on_the_results": {"notes": ["Through its 4 S, Fe shares edges with 2 Fe and 2 Hf, and corners with 2 Fe (Fe–S–Fe 107°) and 1 Hf. Through its 6 S, Hf shares edges with 2 Fe and 4 Hf, and a corner with 1 Fe. That count leaves out K.", "The formation energy is relative to bcc K, ferromagnetic bcc Fe, hcp Hf and orthorhombic S₈.", "The band gap is indirect, from a point near k = (0.5, 0.09, 0) to Γ. The least direct gap lies at Γ. Here k is in the reciprocal axes of the conventional cell."]}, "run_times": {"relaxation_and_ground_state": ["The learned potential PET-OMat, first guess at the structure, which DFT may not use (12 atoms): 9 s on 4 vCPUs (AMD EPYC).", "r²SCAN single point, 2 runs (12 atoms): 27 s (40 k-points, spin-polarised) and 33 s (168 k-points, light settings) on 4 vCPUs (Intel Xeon).", "r²SCAN single point, 28 runs (spin-polarised): from 8 s (12 atoms, 168 k-points, light settings) to 76 s (24 atoms, 90 k-points, light settings) on 16 vCPUs, summing to 15 min.", "r²SCAN relaxation, 4 runs (spin-polarised): from 29 s (12 atoms, 72 k-points, 6 steps) to 60 s (12 atoms, 144 k-points, 7 steps) on 16 vCPUs (Intel Xeon), summing to 2.7 min.", "r²SCAN single point with band energies, 2 runs (12 atoms, 168 k-points, spin-polarised): 38 s (bands at 20 k-points) and 65 s (bands at 169 k-points) on 16 vCPUs (Intel Xeon).", "r²SCAN single point with band energies (12 atoms, 48 k-points, bands at 14 k-points, spin-polarised): 50 s on 4 vCPUs (Intel Xeon).", "r²SCAN+SOC single point with band energies (12 atoms, 48 k-points, bands at 14 k-points): 77 s on 16 vCPUs (Intel Xeon).", "Together these used 5.6 vCPU-hours."]}}